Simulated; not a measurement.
{"formula": "CdSiN2", "space_group": "I-42d", "property": "large polarons", "method": {"name": "r²SCAN, by Fröhlich's model and Feynman's solution of it, from the band masses, the Born charges and the vibrations at Γ", "program": "dft", "known_error": "In our tests on six simple semiconductors and halides, the electrons' coupling lay within 20% of the value that follows from measurements in five (listed by Devreese, arXiv:cond-mat/0004497) and was half of it in CuCl (whose measured phonon we took from memory), and holes, edges of d or f bands and compounds of Pb, Bi or Po weren't tested."}, "notes": ["Masses are in electron masses, at the polar phonons' energy from each band edge, and α is the Fröhlich coupling. The model leaves out short-range forces, which can trap a carrier whatever its α.", "Here k is in the reciprocal vectors of the cell that is given.", "The remaining notes are on the crystal's structure and ground state.", "The gap in r²SCAN is typically 20 to 30% too narrow, by our tests."], "structure": {"cell": {"a": 4.801, "c": 8.165}, "sites": [["Cd", "4a", 0, 0, 0], ["Si", "4b", 0, 0, 0.5], ["N", "8d", 0.3429, 0.25, 0.125]], "relaxed_in": "r²SCAN", "starting_structure": "a calculated one from the Alexandria database"}, "values": {"electron_frohlich_coupling": 0.774, "electron_polaron_binding_meV": 58, "electron_polaron_mass_m_e": 0.37, "hole_frohlich_coupling": 1.42, "hole_polaron_binding_meV": 107, "hole_polaron_mass_m_e": 1.4, "mean_longitudinal_polar_phonon_meV": 74}, "ground_state": {"method": "r²SCAN", "program": "dft", "energy_above_hull_meV_per_atom": 23, "magnetic_order": "none"}, "notes_on_the_results": {"notes": ["ε∞ is 5.35 and ε₀ is 11.0, and 1/ε∞ − 1/ε₀, as a mean over directions, is 0.0961. The longitudinal polar modes that screen most lie between 31 and 124 meV. One mean stands for them only roughly.", "Electrons, at Γ: the conductivity mass is 0.32, and α uses ⟨√m⟩² = 0.32. Summed over the polar modes, α is 0.77, and with a mean phonon of 74 meV the length √(ħ/2mω) is 12.6 Å. The polaron is bound by 57.9 meV, and its mass is 0.37.", "Holes, at a point near k = (0.32, 0, 1): the conductivity mass is 1.1, and α uses ⟨√m⟩² = 1.1. Summed over the polar modes, α is 1.42, and with a mean phonon of 74 meV the length √(ħ/2mω) is 6.9 Å. The polaron is bound by 107 meV, and its mass is 1.4. Another valley at a point near k = (0.47, 0, 0.44), 0.13 eV further from the gap, is left out.", "The remaining notes are on the crystal's structure and ground state.", "Another structure of this formula, one from the Materials Project in space group Pna2_1, lies 6 meV per atom below the crystal."]}, "run_times": {"this_property": ["r²SCAN DFPT Γ-point phonons, permittivity and Born charges with their ground state (8 atoms, 144 k-points, further k-points of its own for the field's response): 13 s on 16 vCPUs (AMD EPYC).", "r²SCAN single point with band energies, 5 runs (8 atoms, 5×5×5 k-mesh): from 5 s (bands at 5 k-points) to 9 s (bands at 98 k-points) on 4 vCPUs (AMD EPYC), summing to 33 s.", "Together these used 5.7 vCPU-minutes."]}}